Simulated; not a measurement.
{"formula": "Cu3Au3Zn8", "space_group": "P-1", "property": "electric field gradients and quadrupole couplings", "method": {"name": "r²SCAN", "program": "dft", "known_error": "These runs use's own PAW data, which differ from the ground state's."}, "notes": ["The gradients are for atoms at rest. Vzz is the tensor's principal value of largest size. A coupling is the size of eQVzz/h, for the isotope's tabulated quadrupole moment Q (Stone, IAEA, INDC(NDS)-0833, 2021). A site's number counts its element's sites in the structure's order.", "Spin–orbit coupling is left out, which can move the gradients at and beside Au. In our tests it moved some heavy elements' by next to nothing, and Bi's in Bi₂Se₃ by over half."], "caution": "Some of these results are doubtful; see the notes after them.", "values": {"sites": {"Cu1": {"Vzz_1e21_V_per_m2": -4.31, "asymmetry": 0.71, "isotope": "63Cu", "quadrupole_coupling_size_MHz": 22.9, "highest_NQR_line_MHz": 12.4}, "Cu2": {"Vzz_1e21_V_per_m2": -2.25, "asymmetry": 0.49, "isotope": "63Cu", "quadrupole_coupling_size_MHz": 12.0, "highest_NQR_line_MHz": 6.23}, "Au1": {"Vzz_1e21_V_per_m2": 26.6, "asymmetry": 0.45, "Vzz_axis": "at 83° to its shortest bond (to Zn)", "isotope": "197Au", "quadrupole_coupling_size_MHz": 352, "highest_NQR_line_MHz": 182}, "Au2": {"Vzz_1e21_V_per_m2": -17.7, "asymmetry": 0.63, "Vzz_axis": "at 22° to its shortest bond (to Cu)", "isotope": "197Au", "quadrupole_coupling_size_MHz": 235, "highest_NQR_line_MHz": 125}, "Zn1": {"Vzz_1e21_V_per_m2": 6.79, "asymmetry": 0.37, "isotope": "67Zn", "quadrupole_coupling_size_MHz": 20.0, "highest_NQR_line_MHz": 5.86}, "Zn2": {"Vzz_1e21_V_per_m2": -4.6, "asymmetry": 0.68, "isotope": "67Zn", "quadrupole_coupling_size_MHz": 13.6, "highest_NQR_line_MHz": 3.78}, "Zn3": {"Vzz_1e21_V_per_m2": -4.57, "asymmetry": 0.8, "isotope": "67Zn", "quadrupole_coupling_size_MHz": 13.5, "highest_NQR_line_MHz": 3.68}, "Zn4": {"Vzz_1e21_V_per_m2": 5.4, "asymmetry": 0.82, "isotope": "67Zn", "quadrupole_coupling_size_MHz": 15.9, "highest_NQR_line_MHz": 4.34}}}, "structure": {"cell": {"a": 4.271, "b": 6.79, "c": 7.576, "alpha": 93.73, "beta": 97.68, "gamma": 104.75}, "sites": [["Cu", "1a", 0, 0, 0], ["Cu", "2i", 0.4045, 0.8538, 0.1795], ["Au", "1g", 0, 0.5, 0.5], ["Au", "2i", 0.2497, 0.74, 0.8364], ["Zn", "2i", 0.0371, 0.0531, 0.6687], ["Zn", "2i", 0.2033, 0.3613, 0.9423], ["Zn", "2i", 0.4209, 0.5064, 0.2881], ["Zn", "2i", 0.4816, 0.8218, 0.5282]], "relaxed_in": "r²SCAN", "starting_structure": "a calculated one from the Alexandria database"}, "ground_state": {"method": "r²SCAN", "program": "dft", "energy_above_hull_meV_per_atom": 107, "magnetic_order": "none"}, "notes_on_the_results": {"notes": ["By Löwdin's projections in the DFT code, Au1's d orbitals hold 9.79 electrons, and dxy + dx²−y² − (dxz + dyz)/2 − dz² is −0.06, with z along the axis of Vzz; Au2's d orbitals hold 9.77 electrons, and dxy + dx²−y² − (dxz + dyz)/2 − dz² is +0.03, with z along the axis of Vzz. These counts move charge from anions to cations, so they compare only between sites with like neighbours, and to about 0.03 electron. A positive imbalance makes Vzz more positive, but uneven p orbitals, which aren't counted, often outweigh it.", "The gradient at Au1 and Au2 is less sure than the known error says. Those of linear gold(I) were 11 to 38% too small, and those of square-planar gold(III) up to 1.9 mm/s off, most of all where the measured one is near zero.", "At Cu1, Cu2, Zn1, Zn2, Zn3 and Zn4, a coarser mesh of k-points may change the gradient by up to a quarter, or by 0.04 × 10²¹ V/m² where it is small.", "Where the asymmetry is near 1, Vzz's sign and axis say little."]}, "run_times": {"this_property": ["r²SCAN single point with electric field gradients (14 atoms, 960 k-points): 90 s on 16 vCPUs (Intel Xeon).", "r²SCAN single point with electric field gradients on a coarser k-mesh as a check (14 atoms, 480 k-points): 47 s on 16 vCPUs (Intel Xeon).", "r²SCAN single point (14 atoms, 480 k-points): 92 s on 16 vCPUs (Intel Xeon).", "Together these used 61 vCPU-minutes."]}}